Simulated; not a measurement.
{"formula": "Hf3NbIn2", "space_group": "Cmmm", "property": "orbital make-up of the electronic states", "method": {"name": "r²SCAN, with Löwdin's projections of the states", "program": "our DFT code", "known_error": "In our tests on 61 crystals, our DFT code and VASP agreed within 0.05 eV on a centre and 1 point on a share nine times in ten, but another choice of orbitals often changes a share by 10 to 60% of itself, and typically moves a centre by 0.1 eV, or by 0.3 for an early metal's d and 0.7 for a metal's p."}, "notes": ["Our DFT code projects the states on free atoms' orbitals, made orthogonal by Löwdin's method, and our own script averages over energy, so counts and shares are approximate.", "A shell's centre is the mean energy of the middle 80% of its filled states, over all its element's atoms, and its marks are the means around their 10% and 90% points. Its count includes its share of the bonds, so a formally empty shell has one too.", "Energies are from the Fermi level, and states are counted down to −17 eV. A shell may have gaps between its marks, so its centre is a mean and needn't be a level. Weight in a distant band can pull a mark far out, and the centre too.", "Densities of states are of both spins, and are converged to about 5%, except beside narrow peaks and in dips. Those at the Fermi level are averaged over about 0.1 eV, so beside a steep edge they take in its tail.", "The rest of the states lies in shells that aren't named, such as most elements' outer s, or in no orbital, as between the atoms. Most metals' empty p shells aren't projected on, so their neighbours' counts and shares take in part of that weight.", "These states are calculated without spin–orbit coupling, which would split Hf 5d and In 5p."], "structure": {"cell": {"a": 4.571, "b": 14.169, "c": 3.872}, "sites": [["Hf", "2a", 0, 0, 0], ["Hf", "4i", 0, 0.3356, 0], ["Nb", "2c", 0.5, 0, 0.5], ["In", "4j", 0, 0.1599, 0.5]], "relaxed_in": "r²SCAN", "starting_structure": "a calculated one from the Alexandria database"}, "values": {"filled_shells": {"Hf 5d": {"electrons_per_atom": 3.0, "centre_eV": -1.56, "lower_mark_eV": -4.7, "upper_mark_eV": -0.2}, "Nb 4d": {"electrons_per_atom": 4.4, "centre_eV": -1.14, "lower_mark_eV": -3.2, "upper_mark_eV": -0.2}, "In 5s": {"electrons_per_atom": 1.0, "centre_eV": -6.17, "lower_mark_eV": -8.0, "upper_mark_eV": -3.2}, "In 5p": {"electrons_per_atom": 2.4, "centre_eV": -2.47, "lower_mark_eV": -5.7, "upper_mark_eV": -0.6}}, "states_at_the_fermi_level_per_eV_per_atom": 0.69, "mean_states_per_eV_per_atom_in_ranges_from_the_fermi_level": {"−1.5 to 0 eV": 1.11, "−0.3 to 0 eV": 1.21, "0 to 0.3 eV": 0.45, "0 to 1.5 eV": 0.51}, "shares_at_the_fermi_level_percent": {"Hf 5d": 61, "Nb 4d": 22, "In 5p": 12, "In 5s": 1, "the rest": 4}, "states_at_the_fermi_level_per_eV_per_atom_of_its_element": {"Hf 5d": 0.83, "Nb 4d": 0.91, "In 5s": 0.012, "In 5p": 0.26}}, "ground_state": {"method": "r²SCAN", "program": "our DFT code", "energy_above_hull_meV_per_atom": 0, "magnetic_order": "none"}, "notes_on_the_results": {"notes": ["Within 1.5 eV of the Fermi level the density of states, per eV and atom and averaged over about 0.1 eV, is highest (1.50) at −0.30 eV. It stays above half of that from −1.38 to −0.03 eV. Within 1.5 eV of the Fermi level it is lowest (0.29) at +0.40 eV."]}, "run_times": {"this_property": ["Our DFT code, r²SCAN single point with density of states (6 atoms, 576 k-points, 3,825-point k-mesh for the density of states): 30 s on 16 vCPUs (AMD EPYC)."]}}